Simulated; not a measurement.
{"formula": "Cs2ThBr6", "space_group": "Fm-3m", "property": "refractive index and optical absorption", "method": {"name": "r²SCAN+rVV10 by independent particles, moved to HSE06's gap, without excitons, local fields, phonons or spin–orbit coupling", "program": "dft", "known_error": "In our tests on 54 crystals with direct gaps over 1.2 eV, it missed the refractive index measured below the gap by 3% on average, while Abbe numbers were about a quarter too high, and absorption near the edge was often only half the measured."}, "notes": ["The onsets rest on HSE06's gap, which is too narrow in such halides, and leave out excitons, which lower a real edge and so take back part of that error. In our tests on five, that gap lay from 1.5 eV under the measured edge of absorption to 0.3 above it.", "The remaining notes are on the crystal's structure and ground state.", "The gap of a halide in r²SCAN+rVV10 is typically 25 to 35% too narrow, by our tests.", "With spin–orbit coupling a gap in r²SCAN+rVV10 is usually too narrow, so it needn't be nearer the real one than the gap without."], "caution": "Some of these results are doubtful; see the notes after them.", "structure": {"cell": {"a": 11.111}, "sites": [["Cs", "8c", 0.25, 0.25, 0.25], ["Th", "4a", 0, 0, 0], ["Br", "24e", 0.2548, 0, 0]], "relaxed_in": "r²SCAN+rVV10", "starting_structure": "a calculated one from the Open Quantum Materials Database"}, "values": {"refractive_index_at_long_wavelengths": 1.81, "electronic_permittivity": 3.28, "refractive_index_at_589_nm": 1.85, "abbe_number": 31, "onset_of_direct_absorption_at_1_per_μm_eV": 5.45, "onset_above_band_gap_eV": 0.2, "onset_of_direct_absorption_at_10_per_μm_eV": 5.55, "direct_absorption_at_589_nm_per_μm": 0, "efficiency_of_an_ideal_solar_cell_0.5_μm_thick_by_direct_absorption_percent": 0.0}, "ground_state": {"method": "r²SCAN+rVV10", "program": "dft", "energy_above_hull_meV_per_atom": 0, "magnetic_order": "none"}, "notes_on_the_results": {"notes": ["Every transition is moved up by 0.78 eV, which makes the least direct gap 5.25 eV, as in HSE06. That is also its band gap.", "The transition across r²SCAN+rVV10's least direct gap, at Γ, is forbidden or nearly so: its Kane energy 2|p|²/m is under 0.01 eV. The first transition at that point whose mean Kane energy is 1 eV or more lies 0.27 eV higher.", "Up to 12 eV, the mean ε₂, smoothed by 0.1 eV, has peaks of 4.7 at 6.4 eV, 4.5 at 8.4 eV and 5.1 at 9.7 eV.", "Spin–orbit coupling, which is left out, narrows the least direct gap by 0.16 eV, and may move the onsets by as much."]}, "run_times": {"this_property": ["HSE06 single point with band energies (9 atoms, 16 k-points, bands at 2 k-points): 6 s on 16 vCPUs (AMD EPYC).", "r²SCAN+rVV10 single point with independent-particle optics (9 atoms, 4×4×4 k-mesh, 106 bands, k·p interpolation between the k-points): 41 s on 4 vCPUs (Intel Xeon).", "r²SCAN+rVV10 single point with independent-particle optics (9 atoms, 4×4×4 k-mesh, 1 k-point for the optics, 39 empty bands): 44 s on 4 vCPUs (Intel Xeon).", "Together these used 7.3 vCPU-minutes."]}}